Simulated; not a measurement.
{"formula": "YRhPd4", "space_group": "Cmmm", "property": "relaxed structure and formation energy", "method": {"name": "r²SCAN", "program": "dft", "known_error": "On alloys and other crystals with few anions or none in our tests, it missed measured formation enthalpies by 0.05 eV per atom and volumes by 1.5% on average. Its competing phases and elements may have used any of our builds. Put on one zero, their energies agreed within 0.13 meV per atom in nine of ten, but about one magnetic run in fifty ended in another state."}, "notes": ["The hull is built from a list of measured and predicted phases of these elements, in the same method. Most of those were relaxed by a learned potential and then loosely by DFT, which in a few left the potential's cell as it was.", "In our tests the cohesive energies of 22 transition metals missed by 0.4 eV per atom on average, and a compound carries its elements' errors in proportion.", "The states at the Fermi level are averaged over about 0.1 eV.", "A label such as Pd1 counts that element's sites, in the structure's order.", "The formation energy is relative to hcp Y (ferromagnetic in r²SCAN, unlike the real metal; the moments lower that metal by about 40 meV per Y atom), fcc Rh and fcc Pd (ferromagnetic in r²SCAN, unlike the real metal; the moments lower that metal by about 10 meV per Pd atom).", "Our list of phases has no other structure of this formula, so none was compared."], "structure": {"cell": {"a": 5.257, "b": 8.996, "c": 4.427}, "sites": [["Y", "2a", 0, 0, 0], ["Pd", "4f", 0.25, 0.25, 0.5], ["Pd", "4i", 0, 0.3377, 0], ["Rh", "2c", 0.5, 0, 0.5]], "relaxed_in": "r²SCAN", "before_relaxation": {"source": "a guess, made by putting other elements into a known structure and scaling its cell", "space_group": "Cmmm", "cell": {"a": 5.159, "b": 9.564, "c": 4.209}, "sites": [["Y", "2a", 0, 0, 0], ["Pd", "4f", 0.25, 0.25, 0.5], ["Pd", "4i", 0, 0.3192, 0], ["Rh", "2c", 0.5, 0, 0.5]]}}, "values": {"formation_energy_eV_per_atom": -0.461, "energy_above_hull_meV_per_atom": 130, "cohesive_energy_eV_per_atom": 4.79, "band_gap_eV": 0.0, "states_at_fermi_level_per_eV_per_atom": 0.77, "unenhanced_sommerfeld_coefficient_mJ_per_K2_per_mol_of_atoms": 1.83, "density_g_per_cm3": 9.8, "volume_Å3_per_atom": 17.45, "magnetic_order": "none", "dimensions_of_bonding": 3, "is_polar": false, "nearest_neighbours_Å": {"Rh–Pd": 2.6, "Y–Pd": 3.01}, "neighbours": {"Y": "14 Pd (4 at 3.01, 2 at 3.04 and 8 at 3.42 Å) and 4 Rh at 3.44 Å", "Pd1": "2 Rh at 2.60 Å, 6 Pd (2 at 2.63 and 4 at 2.69 Å) and 4 Y at 3.42 Å [distorted icosahedron]", "Pd2": "2 Rh at 2.65 Å, 7 Pd (4 at 2.69, 1 at 2.92 and 2 at 3.07 Å) and 3 Y (2 at 3.01 and 1 at 3.04 Å)", "Rh": "8 Pd (4 at 2.60 and 4 at 2.65 Å) and 4 Y at 3.44 Å [distorted icosahedron]"}, "lowest_mixture_of_other_formulas": [{"formula": "YPd3", "space_group": "Pm-3m", "share_of_atoms": 0.5, "formation_energy_eV_per_atom": -0.883, "structure_is_from": "the Materials Project"}, {"formula": "YPd7", "space_group": "Fm-3m", "share_of_atoms": 0.333, "formation_energy_eV_per_atom": -0.448, "structure_is_by_analogy": true}, {"formula": "Rh", "share_of_atoms": 0.167}], "energy_above_that_mixture_meV_per_atom": 130}, "notes_on_the_results": {"notes": ["DFT reaches this structure both by itself and after a learned potential has taken the relaxation's first steps. No distortion of lower symmetry was looked for, except any that an order of spins or orbitals brings, so the crystal may be unstable against one.", "No lower state came from starting with parallel or opposed spins."]}, "run_times": {"relaxation_and_ground_state": ["The learned potential PET-MAD, first guess at the structure, which DFT may not use (6 atoms): 14 s on 4 vCPUs (AMD EPYC).", "r²SCAN single point, 12 runs: from 7 s (6 atoms, 336 k-points, light settings) to 34 s (12 atoms, 180 k-points, spin-polarised, light settings) on 4 vCPUs (Intel Xeon), summing to 3.2 min.", "r²SCAN single point, 2 runs (12 atoms, spin-polarised, light settings): 11 s (150 k-points) and 15 s (168 k-points) on 16 vCPUs (Intel Xeon).", "r²SCAN relaxation, 2 runs (6 atoms): 11 s (160 k-points, 5 steps) and 18 s (360 k-points, 6 steps) on 4 vCPUs (Intel Xeon).", "r²SCAN relaxation (6 atoms, 864 k-points, 5 steps): 12 s on 16 vCPUs (Intel Xeon).", "r²SCAN single point with band energies (6 atoms, 504 k-points, bands at 334 k-points): 11 s on 16 vCPUs (Intel Xeon).", "Together these used 29 vCPU-minutes."]}}